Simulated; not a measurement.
{"formula": "Eu2InNbO6", "space_group": "P2_1/c", "property": "magnetic ground state among collinear orders", "method": {"name": "r²SCAN", "program": "dft", "known_error": "On compounds whose moments are Eu's in our tests, it told rightly whether a magnet has a net moment or is an antiferromagnet in 40 of 65, gave a net moment to 25 of the 51 antiferromagnets, and gave moments to all 6 that have no magnetic order. Its competing phases and elements may have used any of our builds. Put on one zero, their energies agreed within 0.13 meV per atom in nine of ten, but about one magnetic run in fifty ended in another state."}, "notes": ["The moments are spins alone, and a site's is that within a sphere whose radius is about 0.4 of its atom's shortest bond.", "r²SCAN can make the volume of a compound of divalent Eu 5% too small.", "r²SCAN puts europium's filled 4f states too high, so the real gap may be much wider than r²SCAN's."], "caution": "Some of these results are doubtful; see the notes after them.", "structure": {"cell": {"a": 5.675, "b": 5.792, "c": 9.866, "beta": 125.07}, "sites": [["Eu", "4e", 0.2613, 0.046, 0.7493], ["In", "2a", 0, 0, 0], ["Nb", "2d", 0.5, 0, 0.5], ["O", "4e", 0.1722, 0.0241, 0.2595], ["O", "4e", 0.2613, 0.7003, 0.044], ["O", "4e", 0.3504, 0.2193, 0.0485]], "relaxed_in": "r²SCAN", "starting_structure": "a guess, made by putting other elements into another crystal's structure, and relaxing or resizing it with learned potentials"}, "values": {"magnetic_order": "ferromagnetic", "kind_of_order_is_decided_in_this_method": true, "net_moment_μB_per_formula_unit": 14.0, "magnetisation_T": 1.23, "site_moments_μB": {"Eu": 6.62, "Nb": 0.15}, "list_of_orders": [{"order": "parallel spins", "energy_meV_per_magnetic_atom": 0}, {"order": "spins opposed in none of the Eu–Eu pairs at 3.96 Å, half at 4.06 Å and half at 5.47 Å", "energy_meV_per_magnetic_atom": 2.4}, {"order": "spins opposed in all of the Eu–Eu pairs at 3.96 Å, all at 4.06 Å and none at 5.47 Å", "energy_meV_per_magnetic_atom": 3.0}, {"order": "spins opposed in half of the Eu–Eu pairs at 3.96 Å, half at 4.06 Å and half at 5.47 Å", "energy_meV_per_magnetic_atom": 3.3}, {"order": "spins opposed in none of the Eu–Eu pairs at 3.96 Å, all at 4.06 Å and all at 5.47 Å", "energy_meV_per_magnetic_atom": 4.7}]}, "ground_state": {"method": "r²SCAN", "program": "dft", "energy_above_hull_meV_per_atom": 9}, "notes_on_the_results": {"notes": ["By their coarse meshes of k-points, the list's energies can be several meV off.", "Going by its formulas, the lowest mixture of competing phases holds more trivalent Eu than the crystal does. r²SCAN binds that ion too weakly, and so puts the crystal too low against that mixture.", "The pairs that O bridges at over 140° are Eu–O–Eu at 5.47 Å (160 to 161°).", "This is the lowest state found from 15 collinear starts. The list's distances and energies, per Eu, are from rougher runs with fewer k-points, on the structure relaxed from parallel spins. With the full k-points, and relaxed only where that promised a gain, the best other state lies 2.4 meV per Eu higher. The list leaves out further states, from +3.6 up."]}}